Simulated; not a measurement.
{"formula": "Sr2ScPaO6", "space_group": "P2_1/c", "property": "orbital make-up of the electronic states", "method": {"name": "r²SCAN, with Löwdin's projections of the states", "program": "our DFT code", "known_error": "In our tests on 61 crystals, our DFT code and VASP agreed within 0.05 eV on a centre and 1 point on a share nine times in ten, but another choice of orbitals often changes a share by 10 to 60% of itself, and typically moves a centre by 0.1 eV, or by 0.3 for an early metal's d and 0.7 for a metal's p."}, "notes": ["Our DFT code projects the states on free atoms' orbitals, made orthogonal by Löwdin's method, and our own script averages over energy, so counts and shares are approximate.", "A shell's centre is the mean energy of the middle 80% of its filled states, over all its element's atoms, and its marks are the means around their 10% and 90% points. Its count includes its share of the bonds, so a formally empty shell has one too.", "What a shell has below the lowest energy that is counted, as in the 2s bands of N, O and F, is left out, so its count can be short.", "Energies are from the valence-band top, and states are counted down to −12 eV. A shell may have gaps between its marks, so its centre is a mean and needn't be a level. Weight in a distant band can pull a mark far out, and the centre too.", "In reality the 5f states of Pa are much changed by spin–orbit coupling and by correlation, which are left out, so their figures are only a rough guide.", "The shares of the highest filled and the lowest empty state are means over any states that are degenerate with them. Those within 0.3 eV can differ, since a flatter band nearby can outweigh that state.", "The rest of the states lies in shells that aren't named, such as most elements' outer s, or in no orbital, as between the atoms. Most metals' empty p shells aren't projected on, so their neighbours' counts and shares take in part of that weight.", "The empty d shell of Sr is projected on for the shares, and not for the counts.", "The d shells of Sr, Sc and Pa are wide enough to take in part of the neighbours' states, so their weight in the filled states can be too high.", "The remaining notes are on the crystal's structure and ground state.", "Few compounds of Pa have been made, so a missing competing phase is likelier than usual.", "Where empty 5f levels set the gap, that in r²SCAN can be far narrower than a hybrid functional's, and we haven't tested it against measurement.", "With spin–orbit coupling a gap in r²SCAN is usually too narrow, so it needn't be nearer the real one than the gap without."], "values": {"filled_shells": {"Sc 3d": {"electrons_per_atom": 1.2, "centre_eV": -2.18, "lower_mark_eV": -3.2, "upper_mark_eV": -0.9}, "Pa 6d": {"electrons_per_atom": 1.7, "centre_eV": -2.68, "lower_mark_eV": -3.3, "upper_mark_eV": -1.6}, "Pa 5f": {"electrons_per_atom": 1.5, "centre_eV": -1.44, "lower_mark_eV": -2.4, "upper_mark_eV": -0.5}, "O 2p": {"electrons_per_atom": 4.9, "centre_eV": -1.63, "lower_mark_eV": -3.0, "upper_mark_eV": -0.4}}, "shares_within_0.3_eV_of_the_valence_band_top_percent": {"O 2p": 86, "Pa 5f": 4, "Sr 4d": 2, "Sc 3d": 1, "the rest": 7}, "shares_within_0.3_eV_of_the_conduction_band_bottom_percent": {"Pa 5f": 97, "Sr 4d": 2, "the rest": 1}, "shares_of_the_highest_filled_state_percent": {"O 2p": 84, "Pa 5f": 6, "the rest": 9}, "shares_of_the_lowest_empty_state_percent": {"Pa 5f": 95, "Sr 4d": 3, "Sc 3d": 1, "the rest": 1}}, "structure": {"cell": {"a": 5.87, "b": 5.95, "c": 10.172, "beta": 124.99}, "sites": [["Sr", "4e", 0.2394, 0.0385, 0.7493], ["Sc", "2a", 0, 0, 0], ["Pa", "2d", 0.5, 0, 0.5], ["O", "4e", 0.1599, 0.2119, 0.4543], ["O", "4e", 0.2402, 0.7073, 0.4532], ["O", "4e", 0.3337, 0.0269, 0.2467]], "relaxed_in": "r²SCAN", "starting_structure": "a calculated one from the Alexandria database"}, "ground_state": {"method": "r²SCAN", "program": "our DFT code", "energy_above_hull_meV_per_atom": 0, "magnetic_order": "none"}, "run_times": {"this_property": ["Our DFT code, r²SCAN single point with density of states, 2 runs (20 atoms, 75 k-points, 700-point k-mesh for the density of states): 1.7 to 1.8 min each on 16 vCPUs (Intel Xeon).", "Of these, the runs added for the analysis of the shells (methods run: r²SCAN) used 28 vCPU-minutes.", "Of these, the runs added for the analysis of the band edges (methods run: r²SCAN) used 28 vCPU-minutes.", "A calculation may also rest on runs that weren't added for it."]}}